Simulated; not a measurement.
{"series": "On fluorinated bixbyite Y₂O₃(111), with 3.1 F per nm², one Y atom takes one I after another", "what_changes": "their number", "about": "These values are gathered from the members' own records, and the series may have further members that aren't given here. A pair of members is compared in the methods that have both. The methods disagree on it if two put it in opposite orders, each by more than any stated margin, and it's otherwise too close to tell if one is within that margin. Signs are counted likewise. A percentage is null where the mean size is within the margin. Agreement between methods doesn't show that they're right.", "quantities": [{"quantity": "the energy to take up the last ligand from its acid, in eV", "methods_and_checks": ["A model of a step in thermal atomic layer etching. Materials and reagents are varied systematically, so this pair needn't be a known or workable etch. Each value is the energy of its equation's right side less the left, so a large positive one is a very unfavourable step. What isn't in square brackets is a gas. Each gas is the one written molecule, though some would condense or form dimers, as those of Al and Ga do strongly. Plane-wave PAW DFT, with no zero-point terms. Learned potentials proposed the structures, r²SCAN+rVV10 converged them, and any other method is a single point on those. RPBE has no dispersion term, so can put a state that dispersion binds, as it does a large adsorbed molecule, far too high. This sort missed our check against the temperatures at which chlorosilanes and TiCl₄ begin to etch fluoride powders, which tests only an order. Over 17 cases, the energy of an atom's whole removal from one flat face in r²SCAN+rVV10 put 28 of 38 like pairs (74%) in the measured order, where the mark was 75% and chance gives 50%. Those cases rest on seven slabs, and no other ligand or sort of surface was tested. With two or more ligands on the atom, one search alone can miss a far lower form. "], "members": [{"member": "1", "note": "[surface] + HI → [Y with 1 I] + HF. By a learned potential, the surface with 1 I on its Y atom and 1 F fewer is metastable by about 0.6 eV.", "r²SCAN+rVV10": 0.07, "HSE06-D3(BJ)": -0.24, "rev-vdW-DF2": 0.17, "RPBE": 0.37, "ωB97M-V": 0.04}, {"member": "2", "note": "[Y with 1 I] + HI → [Y with 2 I] + HF. By a learned potential, the surface with 2 I on its Y atom and 2 F fewer is metastable by about 1.4 eV.", "r²SCAN+rVV10": 0.28, "HSE06-D3(BJ)": -0.07, "rev-vdW-DF2": 0.35, "RPBE": 0.57, "ωB97M-V": 0.23}, {"member": "3", "note": "[Y with 2 I] + HI → [Y with 3 I] + HF. By a learned potential, the surface with 3 I on its Y atom and 3 F fewer is metastable by about 1.7 eV.", "r²SCAN+rVV10": 0.37, "HSE06-D3(BJ)": 0.01, "rev-vdW-DF2": 0.43, "RPBE": 0.66, "ωB97M-V": 0.31}], "agreement": {"margin": 0.03, "all methods but RPBE": {"on_each_member's_sign": {"agree": 0, "disagree": 2, "too_close_to_tell": 1}, "on_each_pair's_order": {"agree": 3, "disagree": 0}}, "all methods": {"on_each_member's_sign": {"agree": 0, "disagree": 2, "too_close_to_tell": 1}, "on_each_pair's_order": {"agree": 3, "disagree": 0}}, "HSE06-D3(BJ) against r²SCAN+rVV10": {"on_each_member's_sign": {"agree": 0, "disagree": 2, "too_close_to_tell": 1}, "on_each_pair's_order": {"agree": 3, "disagree": 0}, "mean_difference": -0.34, "mean_absolute_difference_as_percent_of_the_mean_size": 141.7, "mean_absolute_difference_in_changes_between_members_as_percent_of_their_mean_size": 16.7}, "rev-vdW-DF2 against r²SCAN+rVV10": {"on_each_member's_sign": {"agree": 3, "disagree": 0}, "on_each_pair's_order": {"agree": 3, "disagree": 0}, "mean_difference": 0.0767, "mean_absolute_difference_as_percent_of_the_mean_size": 31.9, "mean_absolute_difference_in_changes_between_members_as_percent_of_their_mean_size": 13.3}, "ωB97M-V against r²SCAN+rVV10": {"on_each_member's_sign": {"agree": 3, "disagree": 0}, "on_each_pair's_order": {"agree": 3, "disagree": 0}, "mean_difference": -0.0467, "mean_absolute_difference_as_percent_of_the_mean_size": 19.4, "mean_absolute_difference_in_changes_between_members_as_percent_of_their_mean_size": 10.0}, "RPBE against r²SCAN+rVV10": {"on_each_member's_sign": {"agree": 3, "disagree": 0}, "on_each_pair's_order": {"agree": 3, "disagree": 0}, "mean_difference": 0.293, "mean_absolute_difference_as_percent_of_the_mean_size": 122.2, "mean_absolute_difference_in_changes_between_members_as_percent_of_their_mean_size": 3.3}}}, {"quantity": "the energy for the atom to leave with its ligands, in eV", "methods_and_checks": ["A model of a step in thermal atomic layer etching. Materials and reagents are varied systematically, so this pair needn't be a known or workable etch. Each value is the energy of its equation's right side less the left, so a large positive one is a very unfavourable step. What isn't in square brackets is a gas. Each gas is the one written molecule, though some would condense or form dimers, as those of Al and Ga do strongly. Plane-wave PAW DFT, with no zero-point terms. Learned potentials proposed the structures, r²SCAN+rVV10 converged them, and any other method is a single point on those. RPBE has no dispersion term, so can put a state that dispersion binds, as it does a large adsorbed molecule, far too high. This sort missed our check against the temperatures at which chlorosilanes and TiCl₄ begin to etch fluoride powders, which tests only an order. Over 17 cases, the energy of an atom's whole removal from one flat face in r²SCAN+rVV10 put 28 of 38 like pairs (74%) in the measured order, where the mark was 75% and chance gives 50%. Those cases rest on seven slabs, and no other ligand or sort of surface was tested. With two or more ligands on the atom, one search alone can miss a far lower form. "], "members": [{"member": "1", "note": "[Y with 1 I] → [vacancy] + YF₂I. By a learned potential, the surface with 1 I on its Y atom and 1 F fewer is metastable by about 0.6 eV.", "r²SCAN+rVV10": 8.51, "HSE06-D3(BJ)": 8.48, "rev-vdW-DF2": 7.62, "RPBE": 5.55, "ωB97M-V": 8.81}, {"member": "2", "note": "[Y with 2 I] → [vacancy] + YFI₂. By a learned potential, the surface with 2 I on its Y atom and 2 F fewer is metastable by about 1.4 eV.", "r²SCAN+rVV10": 8.32, "HSE06-D3(BJ)": 8.55, "rev-vdW-DF2": 7.46, "RPBE": 5.15, "ωB97M-V": 8.69}, {"member": "3", "note": "[Y with 3 I] → [vacancy] + YI₃. By a learned potential, the surface with 3 I on its Y atom and 3 F fewer is metastable by about 1.7 eV.", "r²SCAN+rVV10": 8.1, "HSE06-D3(BJ)": 8.58, "rev-vdW-DF2": 7.25, "RPBE": 4.71, "ωB97M-V": 8.56}], "agreement": {"margin": 0.03, "all methods but RPBE": {"on_each_member's_sign": {"agree": 3, "disagree": 0}, "on_each_pair's_order": {"agree": 0, "disagree": 2, "too_close_to_tell": 1}}, "all methods": {"on_each_member's_sign": {"agree": 3, "disagree": 0}, "on_each_pair's_order": {"agree": 0, "disagree": 2, "too_close_to_tell": 1}}, "HSE06-D3(BJ) against r²SCAN+rVV10": {"on_each_member's_sign": {"agree": 3, "disagree": 0}, "on_each_pair's_order": {"agree": 0, "disagree": 2, "too_close_to_tell": 1}, "mean_difference": 0.227, "mean_absolute_difference_as_percent_of_the_mean_size": 3.0, "mean_absolute_difference_in_changes_between_members_as_percent_of_their_mean_size": 124.4}, "rev-vdW-DF2 against r²SCAN+rVV10": {"on_each_member's_sign": {"agree": 3, "disagree": 0}, "on_each_pair's_order": {"agree": 3, "disagree": 0}, "mean_difference": -0.867, "mean_absolute_difference_as_percent_of_the_mean_size": 10.4, "mean_absolute_difference_in_changes_between_members_as_percent_of_their_mean_size": 9.8}, "ωB97M-V against r²SCAN+rVV10": {"on_each_member's_sign": {"agree": 3, "disagree": 0}, "on_each_pair's_order": {"agree": 3, "disagree": 0}, "mean_difference": 0.377, "mean_absolute_difference_as_percent_of_the_mean_size": 4.5, "mean_absolute_difference_in_changes_between_members_as_percent_of_their_mean_size": 39.0}, "RPBE against r²SCAN+rVV10": {"on_each_member's_sign": {"agree": 3, "disagree": 0}, "on_each_pair's_order": {"agree": 3, "disagree": 0}, "mean_difference": -3.17, "mean_absolute_difference_as_percent_of_the_mean_size": 38.2, "mean_absolute_difference_in_changes_between_members_as_percent_of_their_mean_size": 104.9}}}, {"quantity": "the energy of the whole removal from this site, in eV", "methods_and_checks": ["A model of a step in thermal atomic layer etching. Materials and reagents are varied systematically, so this pair needn't be a known or workable etch. Each value is the energy of its equation's right side less the left, so a large positive one is a very unfavourable step. What isn't in square brackets is a gas. Each gas is the one written molecule, though some would condense or form dimers, as those of Al and Ga do strongly. Plane-wave PAW DFT, with no zero-point terms. Learned potentials proposed the structures, r²SCAN+rVV10 converged them, and any other method is a single point on those. RPBE has no dispersion term, so can put a state that dispersion binds, as it does a large adsorbed molecule, far too high. This sort missed our check against the temperatures at which chlorosilanes and TiCl₄ begin to etch fluoride powders, which tests only an order. Over 17 cases, the energy of an atom's whole removal from one flat face in r²SCAN+rVV10 put 28 of 38 like pairs (74%) in the measured order, where the mark was 75% and chance gives 50%. Those cases rest on seven slabs, and no other ligand or sort of surface was tested. With two or more ligands on the atom, one search alone can miss a far lower form. "], "members": [{"member": "1", "note": "[surface] + HI → [vacancy] + YF₂I + HF.", "r²SCAN+rVV10": 8.57, "HSE06-D3(BJ)": 8.24, "rev-vdW-DF2": 7.79, "RPBE": 5.92, "ωB97M-V": 8.85}, {"member": "2", "note": "[surface] + 2 HI → [vacancy] + YFI₂ + 2 HF.", "r²SCAN+rVV10": 8.67, "HSE06-D3(BJ)": 8.24, "rev-vdW-DF2": 7.98, "RPBE": 6.09, "ωB97M-V": 8.97}, {"member": "3", "note": "[surface] + 3 HI → [vacancy] + YI₃ + 3 HF.", "r²SCAN+rVV10": 8.82, "HSE06-D3(BJ)": 8.28, "rev-vdW-DF2": 8.21, "RPBE": 6.32, "ωB97M-V": 9.14}], "agreement": {"margin": 0.03, "all methods but RPBE": {"on_each_member's_sign": {"agree": 3, "disagree": 0}, "on_each_pair's_order": {"agree": 2, "disagree": 0, "too_close_to_tell": 1}}, "all methods": {"on_each_member's_sign": {"agree": 3, "disagree": 0}, "on_each_pair's_order": {"agree": 2, "disagree": 0, "too_close_to_tell": 1}}, "HSE06-D3(BJ) against r²SCAN+rVV10": {"on_each_member's_sign": {"agree": 3, "disagree": 0}, "on_each_pair's_order": {"agree": 2, "disagree": 0, "too_close_to_tell": 1}, "mean_difference": -0.433, "mean_absolute_difference_as_percent_of_the_mean_size": 5.0, "mean_absolute_difference_in_changes_between_members_as_percent_of_their_mean_size": 84.0}, "rev-vdW-DF2 against r²SCAN+rVV10": {"on_each_member's_sign": {"agree": 3, "disagree": 0}, "on_each_pair's_order": {"agree": 3, "disagree": 0}, "mean_difference": -0.693, "mean_absolute_difference_as_percent_of_the_mean_size": 8.0, "mean_absolute_difference_in_changes_between_members_as_percent_of_their_mean_size": 68.0}, "ωB97M-V against r²SCAN+rVV10": {"on_each_member's_sign": {"agree": 3, "disagree": 0}, "on_each_pair's_order": {"agree": 3, "disagree": 0}, "mean_difference": 0.3, "mean_absolute_difference_as_percent_of_the_mean_size": 3.5, "mean_absolute_difference_in_changes_between_members_as_percent_of_their_mean_size": 16.0}, "RPBE against r²SCAN+rVV10": {"on_each_member's_sign": {"agree": 3, "disagree": 0}, "on_each_pair's_order": {"agree": 3, "disagree": 0}, "mean_difference": -2.58, "mean_absolute_difference_as_percent_of_the_mean_size": 29.7, "mean_absolute_difference_in_changes_between_members_as_percent_of_their_mean_size": 60.0}}}, {"quantity": "the energy to take up the last ligand from another reagent, in eV", "methods_and_checks": ["A model of a step in thermal atomic layer etching. Materials and reagents are varied systematically, so this pair needn't be a known or workable etch. Each value is the energy of its equation's right side less the left, so a large positive one is a very unfavourable step. What isn't in square brackets is a gas. Each gas is the one written molecule, though some would condense or form dimers, as those of Al and Ga do strongly. Plane-wave PAW DFT, with no zero-point terms. Learned potentials proposed the structures, r²SCAN+rVV10 converged them, and any other method is a single point on those. RPBE has no dispersion term, so can put a state that dispersion binds, as it does a large adsorbed molecule, far too high. This sort missed our check against the temperatures at which chlorosilanes and TiCl₄ begin to etch fluoride powders, which tests only an order. Over 17 cases, the energy of an atom's whole removal from one flat face in r²SCAN+rVV10 put 28 of 38 like pairs (74%) in the measured order, where the mark was 75% and chance gives 50%. Those cases rest on seven slabs, and no other ligand or sort of surface was tested. With two or more ligands on the atom, one search alone can miss a far lower form. "], "members": [{"member": "1", "note": "[surface] + SiI₄ → [Y with 1 I] + SiFI₃. By a learned potential, the surface with 1 I on its Y atom and 1 F fewer is metastable by about 0.6 eV.", "r²SCAN+rVV10": -0.5, "HSE06-D3(BJ)": -0.62, "rev-vdW-DF2": -0.33, "RPBE": -0.12, "ωB97M-V": -0.54}, {"member": "2", "note": "[Y with 1 I] + SiI₄ → [Y with 2 I] + SiFI₃. By a learned potential, the surface with 2 I on its Y atom and 2 F fewer is metastable by about 1.4 eV.", "r²SCAN+rVV10": -0.29, "HSE06-D3(BJ)": -0.44, "rev-vdW-DF2": -0.15, "RPBE": 0.09, "ωB97M-V": -0.34}, {"member": "3", "note": "[Y with 2 I] + SiI₄ → [Y with 3 I] + SiFI₃. By a learned potential, the surface with 3 I on its Y atom and 3 F fewer is metastable by about 1.7 eV.", "r²SCAN+rVV10": -0.2, "HSE06-D3(BJ)": -0.37, "rev-vdW-DF2": -0.07, "RPBE": 0.18, "ωB97M-V": -0.27}], "agreement": {"margin": 0.03, "all methods but RPBE": {"on_each_member's_sign": {"agree": 3, "disagree": 0}, "on_each_pair's_order": {"agree": 3, "disagree": 0}}, "all methods": {"on_each_member's_sign": {"agree": 1, "disagree": 2}, "on_each_pair's_order": {"agree": 3, "disagree": 0}}, "HSE06-D3(BJ) against r²SCAN+rVV10": {"on_each_member's_sign": {"agree": 3, "disagree": 0}, "on_each_pair's_order": {"agree": 3, "disagree": 0}, "mean_difference": -0.147, "mean_absolute_difference_as_percent_of_the_mean_size": 44.4, "mean_absolute_difference_in_changes_between_members_as_percent_of_their_mean_size": 16.7}, "rev-vdW-DF2 against r²SCAN+rVV10": {"on_each_member's_sign": {"agree": 3, "disagree": 0}, "on_each_pair's_order": {"agree": 3, "disagree": 0}, "mean_difference": 0.147, "mean_absolute_difference_as_percent_of_the_mean_size": 44.4, "mean_absolute_difference_in_changes_between_members_as_percent_of_their_mean_size": 13.3}, "ωB97M-V against r²SCAN+rVV10": {"on_each_member's_sign": {"agree": 3, "disagree": 0}, "on_each_pair's_order": {"agree": 3, "disagree": 0}, "mean_difference": -0.0533, "mean_absolute_difference_as_percent_of_the_mean_size": 16.2, "mean_absolute_difference_in_changes_between_members_as_percent_of_their_mean_size": 10.0}, "RPBE against r²SCAN+rVV10": {"on_each_member's_sign": {"agree": 1, "disagree": 2}, "on_each_pair's_order": {"agree": 3, "disagree": 0}, "mean_difference": 0.38, "mean_absolute_difference_as_percent_of_the_mean_size": 115.2, "mean_absolute_difference_in_changes_between_members_as_percent_of_their_mean_size": 0.0}}}, {"quantity": "the energy of the whole removal from this site by that reagent, in eV", "methods_and_checks": ["A model of a step in thermal atomic layer etching. Materials and reagents are varied systematically, so this pair needn't be a known or workable etch. Each value is the energy of its equation's right side less the left, so a large positive one is a very unfavourable step. What isn't in square brackets is a gas. Each gas is the one written molecule, though some would condense or form dimers, as those of Al and Ga do strongly. Plane-wave PAW DFT, with no zero-point terms. Learned potentials proposed the structures, r²SCAN+rVV10 converged them, and any other method is a single point on those. RPBE has no dispersion term, so can put a state that dispersion binds, as it does a large adsorbed molecule, far too high. This sort missed our check against the temperatures at which chlorosilanes and TiCl₄ begin to etch fluoride powders, which tests only an order. Over 17 cases, the energy of an atom's whole removal from one flat face in r²SCAN+rVV10 put 28 of 38 like pairs (74%) in the measured order, where the mark was 75% and chance gives 50%. Those cases rest on seven slabs, and no other ligand or sort of surface was tested. With two or more ligands on the atom, one search alone can miss a far lower form. "], "members": [{"member": "1", "note": "[surface] + SiI₄ → [vacancy] + YF₂I + SiFI₃.", "r²SCAN+rVV10": 8.0, "HSE06-D3(BJ)": 7.86, "rev-vdW-DF2": 7.29, "RPBE": 5.44, "ωB97M-V": 8.28}, {"member": "2", "note": "[surface] + 2 SiI₄ → [vacancy] + YFI₂ + 2 SiFI₃.", "r²SCAN+rVV10": 7.53, "HSE06-D3(BJ)": 7.49, "rev-vdW-DF2": 6.98, "RPBE": 5.12, "ωB97M-V": 7.81}, {"member": "3", "note": "[surface] + 3 SiI₄ → [vacancy] + YI₃ + 3 SiFI₃.", "r²SCAN+rVV10": 7.11, "HSE06-D3(BJ)": 7.16, "rev-vdW-DF2": 6.71, "RPBE": 4.87, "ωB97M-V": 7.42}], "agreement": {"margin": 0.03, "all methods but RPBE": {"on_each_member's_sign": {"agree": 3, "disagree": 0}, "on_each_pair's_order": {"agree": 3, "disagree": 0}}, "all methods": {"on_each_member's_sign": {"agree": 3, "disagree": 0}, "on_each_pair's_order": {"agree": 3, "disagree": 0}}, "HSE06-D3(BJ) against r²SCAN+rVV10": {"on_each_member's_sign": {"agree": 3, "disagree": 0}, "on_each_pair's_order": {"agree": 3, "disagree": 0}, "mean_difference": -0.0433, "mean_absolute_difference_as_percent_of_the_mean_size": 1.0, "mean_absolute_difference_in_changes_between_members_as_percent_of_their_mean_size": 21.3}, "rev-vdW-DF2 against r²SCAN+rVV10": {"on_each_member's_sign": {"agree": 3, "disagree": 0}, "on_each_pair's_order": {"agree": 3, "disagree": 0}, "mean_difference": -0.553, "mean_absolute_difference_as_percent_of_the_mean_size": 7.3, "mean_absolute_difference_in_changes_between_members_as_percent_of_their_mean_size": 34.8}, "ωB97M-V against r²SCAN+rVV10": {"on_each_member's_sign": {"agree": 3, "disagree": 0}, "on_each_pair's_order": {"agree": 3, "disagree": 0}, "mean_difference": 0.29, "mean_absolute_difference_as_percent_of_the_mean_size": 3.8, "mean_absolute_difference_in_changes_between_members_as_percent_of_their_mean_size": 3.4}, "RPBE against r²SCAN+rVV10": {"on_each_member's_sign": {"agree": 3, "disagree": 0}, "on_each_pair's_order": {"agree": 3, "disagree": 0}, "mean_difference": -2.4, "mean_absolute_difference_as_percent_of_the_mean_size": 31.8, "mean_absolute_difference_in_changes_between_members_as_percent_of_their_mean_size": 36.0}}}]}